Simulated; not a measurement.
{"formula": "CoRhSn4", "space_group": "I4/mcm", "property": "relaxed structure and formation energy", "method": {"name": "r²SCAN", "program": "dft", "known_error": "On magnetic metals in our tests, it missed measured formation enthalpies by 0.08 eV per atom and volumes by 2% on average. Its competing phases and elements may have used any of our builds. Put on one zero, their energies agreed within 0.13 meV per atom in nine of ten, but about one magnetic run in fifty ended in another state."}, "notes": ["A learned potential took the relaxation's first steps, and DFT finished it. No distortion of lower symmetry was looked for, except any that an order of spins or orbitals brings, so the crystal may be unstable against one.", "The values with spin–orbit coupling rest on a further run, with no atom moved and the spins started along c. All the others leave it out.", "The hull is built from a list of measured and predicted phases of these elements, in the same method. Most of those were relaxed by a learned potential and then loosely by DFT, which in a few left the potential's cell as it was.", "In our tests the cohesive energies of 22 transition metals missed by 0.4 eV per atom on average, and a compound carries its elements' errors in proportion.", "The states at the Fermi level are averaged over about 0.1 eV.", "The formation energy is relative to ferromagnetic fcc Co (lower in r²SCAN than its usual form), fcc Rh and grey Sn.", "Our list of phases has no other structure of this formula, so none was compared.", "r²SCAN puts the magnetic metals Cr, Fe and Co too low in energy beside many of their compounds, so one that has been made can seem unstable, most of all where that element is among its competing phases. In our tests, the formation energies of CoSb, Co₂P, Zr₂Co, HfCo₂, FeGe, FeSi and Cr₃Si lay about 0.1 to 0.2 eV per atom above measured ones, but those of Pt's alloys with Cr or Fe (CrPt₃, FePt, FePt₃ and Fe₃Pt) lay about as far below. r²SCAN puts grey tin, the reference for Sn, about 0.1 eV per atom too far below white tin, the metal (against the real difference in Mehl et al., arXiv:2010.07168). So a metal's formation energy can be about 0.1 eV too high for each Sn atom, as our fit to measured intermetallics also finds, with a wide scatter. That changes its energy above the hull only where elemental Sn is a competing phase.", "r²SCAN can give a metal moments that are too large, or that the real one lacks, and can choose the wrong order."], "structure": {"cell": {"a": 6.424, "c": 11.488}, "sites": [["Co", "4c", 0, 0, 0], ["Rh", "4a", 0, 0, 0.25], ["Sn", "16l", 0.1628, 0.6628, 0.1293]], "relaxed_in": "r²SCAN", "before_relaxation": {"source": "a calculated one from the Alexandria database", "space_group": "I4/mcm", "cell": {"a": 6.401, "c": 11.576}, "sites": [["Co", "4c", 0, 0, 0], ["Rh", "4a", 0, 0, 0.25], ["Sn", "16l", 0.1631, 0.6631, 0.1271]]}}, "values": {"formation_energy_eV_per_atom": -0.087, "energy_above_hull_meV_per_atom": 117, "cohesive_energy_eV_per_atom": 3.95, "band_gap_eV": 0.0, "states_at_fermi_level_per_eV_per_atom": 0.36, "unenhanced_sommerfeld_coefficient_mJ_per_K2_per_mol_of_atoms": 0.85, "density_g_per_cm3": 8.92, "volume_Å3_per_atom": 19.75, "magnetic_order": "antiferromagnetic", "kind_of_order_is_decided_in_this_method": true, "net_moment_μB_per_formula_unit": 0.0, "formation_energy_with_spin_orbit_eV_per_atom": -0.082, "band_gap_with_spin_orbit_eV": 0.0, "states_at_fermi_level_with_spin_orbit_per_eV_per_atom": 0.36, "dimensions_of_bonding": 3, "is_polar": false, "nearest_neighbours_Å": {"Rh–Sn": 2.78, "Co–Sn": 2.83}, "neighbours": {"Co": "8 Sn at 2.83 Å and 2 Rh at 2.87 Å", "Rh": "8 Sn at 2.78 Å and 2 Co at 2.87 Å", "Sn": "2 Rh at 2.78 Å, 2 Co at 2.83 Å and 9 Sn at 2.96 to 3.47 Å"}, "lowest_mixture_of_other_formulas": [{"formula": "RhSn2", "space_group": "Fm-3m", "share_of_atoms": 0.5, "formation_energy_eV_per_atom": -0.407, "structure_is_by_analogy": true}, {"formula": "Sn", "share_of_atoms": 0.333}, {"formula": "Co", "share_of_atoms": 0.167}], "energy_above_that_mixture_meV_per_atom": 117}, "run_times": {"relaxation_and_ground_state": ["The learned potential PET-OMat, first guess at the structure, which DFT may not use (12 atoms): 7 s on 4 vCPUs (Intel Xeon).", "r²SCAN single point, 6 runs (12 atoms): from 5 s (147 k-points, light settings) to 9 s (147 k-points, spin-polarised, light settings) on 4 vCPUs (AMD EPYC), summing to 43 s.", "r²SCAN single point, 9 runs (spin-polarised): from 8 s to 54 s (both of those: 24 atoms, 64 k-points, light settings) on 16 vCPUs, summing to 2.8 min.", "r²SCAN relaxation, 6 runs (spin-polarised): from 12 s (12 atoms, 200 k-points, 5 steps) to 68 s (12 atoms, 200 k-points, 11 steps) on 16 vCPUs, summing to 4.2 min.", "r²SCAN single point with band energies (12 atoms, 432 k-points, bands at 126 k-points, spin-polarised): 35 s on 16 vCPUs (Intel Xeon).", "r²SCAN single point with density of states (12 atoms, 75 k-points, 600-point k-mesh for the density of states, spin-polarised): 15 s on 16 vCPUs (Intel Xeon).", "r²SCAN+SOC single point with density of states (12 atoms, 75 k-points, 600-point k-mesh for the density of states): 52 s on 16 vCPUs (Intel Xeon).", "Together these used 2.4 vCPU-hours."]}}